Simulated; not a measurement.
{"formula": "Ba2TiOF6", "space_group": "Cc", "property": "electronic permittivity and Born charges", "method": {"name": "HSE06 perturbation theory, with the ions held, on the structure from r²SCAN", "program": "dft", "known_error": "In our tests of HSE06 on 19 crystals without moments, the electronic permittivity was typically 2% from the measured one, and at worst 35% too low."}, "notes": ["Those differ slightly, which adds to the error of any difference between the runs, and can by itself fail a check.", "The indices and the reflectance, at normal incidence, hold well below the gap and above the vibrations, and the polarisability is by Clausius and Mossotti's relation. A single permittivity is a mean over directions, and the single index and the reflectance follow from the mean electronic permittivity. The principal indices are listed lowest first, and the birefringence is their spread.", "Tensors have x along a and y in the plane of a and b, and a Born tensor is that of the atom at its site's listed position, with a row for each direction of the field. An element's sites are numbered in the structure's order.", "The structure's stability wasn't tested in HSE06.", "The remaining notes are on the crystal's structure and ground state.", "In a wide-gap oxide of Ti, V, Nb, Ta, Mo or W, the gap in r²SCAN is typically 0 to 15% below the measured edge of absorption, by our tests."], "caution": "Some of these results are doubtful; see the notes after them.", "structure": {"cell": {"a": 11.411, "b": 9.306, "c": 7.224, "beta": 126.73}, "sites": [["Ba", "4a", 0, 0.1203, 0], ["Ba", "4a", 0.2027, 0.3265, 0.655], ["Ti", "4a", 0.3767, 0.0063, 0.569], ["O", "4a", 0.3723, 0.0632, 0.7934], ["F", "4a", 0.0018, 0.1456, 0.3719], ["F", "4a", 0.0584, 0.4053, 0.1771], ["F", "4a", 0.1872, 0.0863, 0.8903], ["F", "4a", 0.2814, 0.1823, 0.3906], ["F", "4a", 0.3165, 0.4585, 0.0477], ["F", "4a", 0.4769, 0.1687, 0.209]], "relaxed_in": "r²SCAN", "starting_structure": "a measured one from the Crystallography Open Database"}, "values": {"electronic_permittivity": 2.63, "refractive_index": 1.62, "principal_refractive_indices": [1.572, 1.579, 1.707], "birefringence": 0.135, "reflectance_below_the_gap": 0.056, "electronic_polarisability_Å3_per_formula_unit": 12.9, "electronic_permittivity_tensor": [[2.63, 0, -0.21], [0, 2.49, 0], [-0.21, 0, 2.75]], "born_charges_e": [{"site": "Ba1", "mean": 2.7, "tensor": [[2.62, -0.23, -0.19], [-0.15, 2.76, 0.07], [-0.16, 0.11, 2.73]]}, {"site": "Ba2", "mean": 2.67, "tensor": [[2.68, -0.07, 0.2], [-0.08, 2.7, 0.13], [0.17, 0.16, 2.64]]}, {"site": "Ti", "mean": 4.72, "tensor": [[4.83, -0.73, -1.26], [-0.09, 3.85, 0.07], [-1.27, 0.83, 5.47]]}, {"site": "O", "mean": -2.39, "tensor": [[-2.46, 0.25, 1.83], [0.18, -1.28, -0.11], [1.81, -0.17, -3.43]]}, {"site": "F1", "mean": -1.33, "tensor": [[-1.26, -0.16, -0.08], [-0.14, -1.41, -0.07], [-0.1, -0.05, -1.31]]}, {"site": "F2", "mean": -1.24, "tensor": [[-1.52, 0.32, -0.25], [0.31, -1.16, 0.15], [-0.18, 0.17, -1.03]]}, {"site": "F3", "mean": -1.29, "tensor": [[-1.58, 0.26, -0.23], [0.34, -1.06, 0.26], [-0.28, 0.33, -1.24]]}, {"site": "F4", "mean": -1.27, "tensor": [[-1.04, 0.09, -0.1], [0.06, -1.51, 0.28], [-0.14, 0.3, -1.26]]}, {"site": "F5", "mean": -1.32, "tensor": [[-1.19, 0.06, 0.1], [0.09, -1.23, -0.18], [0.12, -0.16, -1.54]]}, {"site": "F6", "mean": -1.26, "tensor": [[-1.09, -0.35, -0.01], [-0.26, -1.68, -0.56], [0.04, -0.43, -1.03]]}]}, "ground_state": {"method": "r²SCAN", "program": "dft", "energy_above_hull_meV_per_atom": 7, "magnetic_order": "none"}, "notes_on_the_results": {"notes": ["The field's k-mesh was a little too coarse. So HSE06's response is corrected by two thirds of the change that r²SCAN shows from that mesh to a converged one, since HSE06's electronic permittivity changed by about that share in our tests. Uncorrected, the mean electronic permittivity is 2.61."]}, "run_times": {"this_property": ["HSE06 single point (20 atoms, 2×2×2 k-mesh): 12 s on 16 vCPUs (AMD EPYC).", "HSE06 DFPT permittivity and Born charges with their ground state (20 atoms, 2×2×2 k-mesh): 8.4 min on 16 vCPUs (Intel Xeon).", "r²SCAN DFPT permittivity and Born charges with their ground state (20 atoms, 2×2×2 k-mesh): 50 s on 16 vCPUs (AMD EPYC).", "r²SCAN DFPT permittivity and Born charges with their ground state (20 atoms, 32 k-points, further k-points of its own for the field's response): 19 s on 16 vCPUs (AMD EPYC).", "Together these used 2.6 vCPU-hours."]}}